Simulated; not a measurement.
{"formula": "CrF4", "space_group": "P4_2/mnm", "property": "effective masses", "method": {"name": "r²SCAN+U+rVV10 without spin–orbit coupling or phonons, as the bare bands' conductivity masses, averaged over each edge's carriers at 300 K", "program": "The DFT code and BoltzTraP2 26.3.1"}, "notes": ["A carrier's mass is the harmonic mean over directions.", "The distance to the next band is the least at one k-point, among the states within 0.1 eV of the edge.", "The moments are held in their order, which a real crystal may have lost at 300 K. Another order, even of nearly the same energy, can halve or double a heavy mass.", "Values are capped at 50 mₑ. A heavier mass is only rough, and the interpolation's noise can make it far too light.", "These masses can depend strongly on the U, and with the same U two codes differed by a quarter in one of our tests. Real carriers in such a crystal may hop as small polarons, which are left out.", "The remaining notes are on the crystal's structure and ground state.", "A real form can lie above another if it is made at high pressure or temperature. DFT can also misrank two forms, as r²SCAN puts rutile above anatase, and hcp Co above bcc.", "In our tests on five chlorides and bromides, the gap in r²SCAN with a U was up to 1.5 eV too narrow. We have tested no fluoride, whose gap may be several eV too narrow.", "r²SCAN+U+rVV10 can choose the wrong magnetic order, or give one to a crystal that really has none."], "caution": "Some of these results are doubtful; see the notes after them.", "values": {"electron_mass_mₑ": "over 50", "electron_masses_by_direction_mₑ": {"in the ab plane": "over 50", "along c": "over 50"}, "electron_density_of_states_mass_mₑ": 48, "effective_density_of_conduction_states_at_300_K_per_cm3": 8.3e+21, "distance_to_the_next_conduction_band_of_its_spin_eV": 0.0, "hole_mass_mₑ": 26, "hole_masses_by_direction_mₑ": {"in the ab plane": "over 50", "along c": 10}, "hole_density_of_states_mass_mₑ": 21, "effective_density_of_valence_states_at_300_K_per_cm3": 2.5e+21, "distance_to_the_next_valence_band_of_its_spin_eV": 0.0}, "structure": {"cell": {"a": 7.936, "c": 3.78}, "sites": [["Cr", "4f", 0.1388, 0.1388, 0], ["F", "4g", 0.1029, 0.8971, 0], ["F", "4g", 0.3695, 0.6305, 0], ["F", "8i", 0.1122, 0.3511, 0]], "relaxed_in": "r²SCAN+U+rVV10 (U = 1 eV on Cr)", "starting_structure": "a calculated one from the Materials Project"}, "ground_state": {"method": "r²SCAN+U+rVV10", "program": "dft", "energy_above_hull_meV_per_atom": 10, "magnetic_order": "antiferromagnetic"}, "notes_on_the_results": {"notes": ["Electrons: 190 mₑ in the ab plane and 390 along c, with a harmonic mean of 230. Their density-of-states mass, with all bands and valleys, is 48.0 mₑ. Two bands of one spin meet at the edge.", "Holes: 110 mₑ in the ab plane and 10.5 along c, with a harmonic mean of 26.3. Their density-of-states mass, with all bands and valleys, is 21.2 mₑ. Two bands of one spin meet at the edge.", "The gap of these bands, 1.50 eV, is well under HSE06's, 3.49, but HSE06 can overstate the gaps of such compounds, so either may be the nearer.", "The magnetic cell is twice as large as the crystal's primitive cell. That folds the bands, so the next band can be the same one, brought from another wavevector.", "The remaining notes are on the crystal's structure and ground state.", "The crystal lies 10 meV per atom above another structure of this formula, a measured one (COD 1535142) in space group C2/c."], "on_the_method": {"known_error": "We have no test on magnets or on bands as narrow as its electrons' and holes', whose masses depend strongly on the functional and the U, and whose real carriers often hop as small polarons."}}, "run_times": {"this_property": ["r²SCAN+U+rVV10 single point with band energies, 7 runs (40 atoms, 96 k-points, spin-polarised): from 29 s (bands at 1 k-point) to 3.5 min (bands at 160 k-points) on 16 vCPUs (AMD EPYC), summing to 13 min.", "BoltzTraP2, band interpolation and Boltzmann transport (40 atoms, 24 bands, 42 irreducible k-points): 6 s on 4 vCPUs (AMD EPYC).", "Together these used 3.6 vCPU-hours."]}}